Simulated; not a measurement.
{"formula": "C8H8O6Zn", "space_group": "C2/c", "property": "refractive index and optical absorption", "method": {"name": "r²SCAN+rVV10 by independent particles, moved to HSE06's gap, without excitons, local fields, phonons or spin–orbit coupling", "program": "dft", "known_error": "In our tests on 54 crystals with direct gaps over 1.2 eV, it missed the refractive index measured below the gap by 3% on average, while Abbe numbers were about a quarter too high, and absorption near the edge was often only half the measured."}, "notes": ["Local fields would lower the index and the absorption most for light polarised perpendicular to its chains.", "Coordinates of k are in the reciprocal axes of the conventional cell.", "The remaining notes are on the crystal's structure and ground state.", "The gap in r²SCAN+rVV10 is typically 20 to 30% too narrow, by our tests."], "values": {"refractive_index_at_long_wavelengths": 1.76, "electronic_permittivity": 3.08, "refractive_index_at_589_nm": 1.8, "refractive_index_at_589_nm_by_polarisation": {"along b": 1.75, "at 47° from a": 1.77, "at 34° from c": 1.88}, "birefringence_at_long_wavelengths": 0.13, "birefringence_at_589_nm": 0.133, "abbe_number": 22, "onset_of_direct_absorption_at_1_per_μm_eV": 4.5, "onset_above_band_gap_eV": 0.0, "onset_of_direct_absorption_at_10_per_μm_eV": 4.53, "direct_absorption_at_589_nm_per_μm": 0, "efficiency_of_an_ideal_solar_cell_0.5_μm_thick_by_direct_absorption_percent": 0.0}, "structure": {"cell": {"a": 14.663, "b": 4.924, "c": 12.029, "beta": 103.43}, "sites": [["Zn", "4e", 0, 0.0371, 0.25], ["H", "8f", 0.0578, 0.2427, 0.5846], ["H", "8f", 0.0807, 0.4061, 0.7047], ["H", "8f", 0.1103, 0.3222, 0.0785], ["H", "8f", 0.2323, -0.0036, 0.1718], ["C", "8f", 0.1105, 0.3597, 0.3955], ["C", "8f", 0.1726, 0.2951, 0.0462], ["C", "8f", 0.1822, 0.4376, 0.9492], ["C", "8f", 0.2403, 0.1093, 0.0973], ["O", "8f", 0.0575, 0.2349, 0.6672], ["O", "8f", 0.0562, 0.2512, 0.4485], ["O", "8f", 0.1059, 0.2991, 0.2903]], "relaxed_in": "r²SCAN+rVV10", "starting_structure": "a measured one from the Crystallography Open Database"}, "ground_state": {"method": "r²SCAN+rVV10", "program": "dft", "energy_above_hull_meV_per_atom": 126, "magnetic_order": "none"}, "notes_on_the_results": {"notes": ["Every transition is moved up by 0.81 eV, which makes the least direct gap 4.50 eV, as in HSE06. That is also its band gap.", "The transition across r²SCAN+rVV10's least direct gap, at the zone-boundary point k = (0.5, 0.5, −0.5), is allowed: its Kane energy 2|p|²/m is 1.47 eV, as a mean over polarisations. That is summed over the 2 transitions within about 0.03 eV of the lowest. Another strong transition lies only 0.12 eV higher, and isn't counted.", "The polarisations' onsets lie close together: their spread, from where one reaches 1 per μm to where all do, is 0.06 eV.", "Up to 12 eV, the mean ε₂, smoothed, has 5 peaks, of which the lowest in energy and the most prominent are 4.7 at 4.8 eV, 3.3 at 6.2 eV, 2.0 at 7.8 eV and 1.9 at 8.5 eV.", "The onsets share the error of HSE06's gap. In our tests on crystals other than halides to which it gave 4 to 6 eV, HSE06 missed 14 measured band gaps by 0.4 eV on average, nearly always too narrow, and 28 edges of absorption by as much, either way."]}, "run_times": {"this_property": ["HSE06 single point with band energies (46 atoms, 16 k-points, bands at 4 k-points): 36 s on 16 vCPUs (AMD EPYC).", "r²SCAN+rVV10 single point with independent-particle optics, 2 runs (46 atoms, 48 k-points): 30 s (1 k-point for the optics, 68 empty bands) and 5.3 min (106 empty bands) on 16 vCPUs (AMD EPYC).", "Together these used 1.7 vCPU-hours."]}}